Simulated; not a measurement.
{"formula": "Mn7ZnN2", "space_group": "P4/mmm", "property": "orbital make-up of the electronic states", "method": {"name": "r²SCAN, with Löwdin's projections of the states", "program": "our DFT code", "known_error": "In our tests on 61 crystals, our DFT code and VASP agreed within 0.05 eV on a centre and 1 point on a share nine times in ten, but another choice of orbitals often changes a share by 10 to 60% of itself, and typically moves a centre by 0.1 eV, or by 0.3 for an early metal's d and 0.7 for a metal's p."}, "notes": ["Our DFT code projects the states on free atoms' orbitals, made orthogonal by Löwdin's method, and our own script averages over energy, so counts and shares are approximate.", "A shell's centre is the mean energy of the middle 80% of its filled states, over all its element's atoms, and its marks are the means around their 10% and 90% points. Its count includes its share of the bonds, so a formally empty shell has one too.", "What a shell has below the lowest energy that is counted, as in the 2s bands of N, O and F, is left out, so its count can be short.", "In our tests against measurement (in arXiv:1505.05245 and arXiv:2007.11150), r²SCAN put the d states of Zn and Cd 1.6 to 3.2 eV too high.", "Energies are from the Fermi level, and states are counted down to −12 eV, or −17 for Zn 3d. A shell may have gaps between its marks, so its centre is a mean and needn't be a level. Weight in a distant band can pull a mark far out, and the centre too.", "Densities of states are of both spins, and are converged to about 5%, except beside narrow peaks and in dips. Those at the Fermi level are averaged over about 0.1 eV, so beside a steep edge they take in its tail.", "The rest of the states lies in shells that aren't named, such as most elements' outer s, or in no orbital, as between the atoms. Most metals' empty p shells aren't projected on, so their neighbours' counts and shares take in part of that weight.", "The remaining notes are on the crystal's structure and ground state.", "r²SCAN can give a metal moments that are too large, or that the real one lacks, and can choose the wrong order.", "r²SCAN's large moments on Mn made several metals' volumes over 5% too large in our tests."], "structure": {"cell": {"a": 3.967, "c": 7.715}, "sites": [["Mn", "1a", 0, 0, 0], ["Mn", "1b", 0, 0, 0.5], ["Mn", "1c", 0.5, 0.5, 0], ["Mn", "4i", 0, 0.5, 0.2371], ["Zn", "1d", 0.5, 0.5, 0.5], ["N", "2g", 0, 0, 0.2471]], "relaxed_in": "r²SCAN", "starting_structure": "a calculated one, made by putting other elements into a structure from the Materials Project or the Crystallography Open Database and relaxing it with the learned potential PET-OMat"}, "values": {"filled_shells": {"Mn 3d": {"electrons_per_atom": 5.6, "centre_eV": -3.22, "lower_mark_eV": -5.6, "upper_mark_eV": -1.3}, "Zn 3d": {"electrons_per_atom": 10.0, "centre_eV": -7.68, "lower_mark_eV": -7.9, "upper_mark_eV": -7.4}, "N 2p": {"electrons_per_atom": 4.4, "centre_eV": -6.71, "lower_mark_eV": -8.3, "upper_mark_eV": -3.4}}, "states_at_the_fermi_level_per_eV_per_atom": 0.24, "mean_states_per_eV_per_atom_in_ranges_from_the_fermi_level": {"−1.5 to 0 eV": 0.44, "−0.3 to 0 eV": 0.25, "0 to 0.3 eV": 0.37, "0 to 1.5 eV": 0.9}, "shares_at_the_fermi_level_percent": {"Mn 3d": 81, "N 2p": 2, "the rest": 16}, "states_at_the_fermi_level_per_eV_per_atom_of_its_element": {"Mn 3d": 0.28, "Zn 3d": 0.004, "N 2p": 0.026}}, "ground_state": {"method": "r²SCAN", "program": "our DFT code", "energy_above_hull_meV_per_atom": 0, "magnetic_order": "ferrimagnetic"}, "notes_on_the_results": {"notes": ["Within 1.5 eV of the Fermi level the density of states, per eV and atom and averaged over about 0.1 eV, is highest (1.28) at the upper end of that range. Within 1.5 eV of the Fermi level it is lowest (0.24) at +0.05 eV."]}, "run_times": {"this_property": ["Our DFT code, r²SCAN single point with density of states (10 atoms, 405 k-points, 2,601-point k-mesh for the density of states, spin-polarised): 29 s on 16 vCPUs (AMD EPYC)."]}}